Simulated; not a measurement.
{"material": "amorphous Sc₂Sn₂O₇ on Si", "family": "amorphous insulators on silicon, germanium and other cubic channels", "design": {"channel": "Si", "host": "Sc", "guest": "Sn", "share": 0.5, "nitrogen": 0}, "what": "one periodic stack of amorphous Sc₂Sn₂O₇ and Si(001), with two interfaces", "formula": "Sc22Sn22O93Si88", "method": "A stack is periodic, with two abrupt interfaces on Si(001), and has no native oxide, interlayer, hydrogen or fixed charge. The insulator has just enough extra anions to take the electrons of the faces' cut bonds. The insulator was melted and quenched between the faces by the learned potential PET-MAD, with every mass set to 25 u, under restraints that keep the channel whole, its back bonds free of anions, the anions apart and the film unpolarised. Then r²SCAN relaxed it for up to about eight steps at one k-point, with the channel's inner planes held, and lined up the two sides by the potentials at their atoms. The insulator's edges are medians over 6 cells of the glass alone, which PET-MAD quenched and r²SCAN relaxed. They are from PBE0 with 1/ε∞ of exact exchange, in one snapshot of PET-MAD's zero-point and 300 K vibrations. The channel's edges are HSE06's at r²SCAN's lattice, with the valence edge raised as spin–orbit coupling raises r²SCAN's. The code is our DFT code, but for the channel's lattice and spin–orbit shift and the glass's ε∞, which are VASP's.", "check_against_measurements": {"summary": "This method failed its check, against internal photoemission from one group on 12 channels and photoemission from seven groups on silicon. Between channels, a change in the insulator's conduction edge over the channel's valence edge was 0.68 eV off (root mean square), where 0.5 was allowed and predicting no change gives 0.70. A change of insulator was 0.69 eV off for electrons, against 0.64, and 0.87 for holes, against 0.92. Without silica, both were about twice as far off as predicting no change. Against internal photoemission, the conduction edges of insulators other than silica lay 0.5 eV too low on silicon, on average, and 0.5 eV too high on germanium. Barriers for holes were 0.7 eV too high on average, and Al₂O₃'s and HfO₂'s on silicon 0.9 to 2.3 eV too high. Nine of the alloy channels weren't compared, SiGe among them. The channel's gap, which the barrier for electrons subtracts, is unchecked, as are the density, the permittivity and the bonds.", "properties": {}}, "caveats": ["The potential feels no long-range field, and it sets where the ions near the interface end up, and so the interface's dipole. Melting eight pairs again in r²SCAN moved their mean barriers by up to 0.7 eV, and the standard errors leave that out.", "A stack has a gap if r²SCAN gives it over 0.3 eV at its one k-point. The others are averaged in, and the mean is unsound if they are the majority.", "By our own rule, a cell is partly crystallised if its cations' strongest Bragg peak is over half a perfect crystal's. Glassy ones have 0.15 to 0.4 of it, and some lie between.", "The hybrid's gaps of these glasses can miss those of real films by about 2 eV either way. Silica's is 9.9 eV against a measured 8.9 (Afanas'ev and Stesmans, 2000)."], "against_photoemission": "This very pair wasn't compared. In the check's LaScO₃ on Si, the insulator's conduction edge over the channel's valence edge is 0.18 eV below one group's measured value, and the barrier for holes is within 0.1 eV of what follows from that group's gap of the insulator. In the check's Sc₂O₃ on Si, the insulator's conduction edge over the channel's valence edge is 0.33 eV below one group's measured value, and the barrier for holes is 0.51 eV above what follows from that group's gap of the insulator. This design may miss by another amount.", "this_stack": {"electron_barrier_ev": null, "hole_barrier_ev": null, "r2scan_gap_at_one_k_point_ev": 0.028}, "mean_of_all_stacks": {"electron_barrier_ev": null, "hole_barrier_ev": null, "percent_with_a_gap": 40.0}, "partly_crystallised": false, "strongest_bragg_peak_of_the_cations": 0.224, "mean_atom_of_the_channel_faces": {"bonds_to_insulator_anions": 2.188, "bonds_to_insulator_cations": 0.0, "bonds_along_the_face": 0.0, "share_with_under_four_bonds": 0.0}, "largest_force_left_ev_angstrom": 0.114, "quench_ps": 14.1, "structure_from_learned_potential": {"lattice_angstrom": [[10.88, 0.0, 0.0], [0.0, 10.88, 0.0], [0.0, 0.0, 32.922]], "sites_fractional": [["Si", 0.0093, 0.0328, 0.4123], ["Si", 0.2289, 0.2222, 0.4147], ["Si", 0.9697, 0.4887, 0.4087], ["Si", 0.2354, 0.8055, 0.4281], ["Si", 0.4734, 0.9761, 0.4166], ["Si", 0.7753, 0.2743, 0.4144], ["Si", 0.5186, 0.5154, 0.4171], ["Si", 0.7288, 0.7206, 0.418], ["Si", 0.1248, 0.3746, 0.3742], ["Si", 0.3721, 0.1188, 0.3729], ["Si", 0.1186, 0.8854, 0.3738], ["Si", 0.3732, 0.6157, 0.3759], ["Si", 0.6236, 0.3737, 0.3747], ["Si", 0.872, 0.1343, 0.3701], ["Si", 0.6198, 0.8682, 0.3758], ["Si", 0.8629, 0.6271, 0.369], ["Si", 0.0023, 0.2532, 0.33], ["Si", 0.2484, 0.9985, 0.3304], ["Si", 0.9996, 0.7519, 0.3319], ["Si", 0.2491, 0.4973, 0.3316], ["Si", 0.4985, 0.2484, 0.3326], ["Si", 0.7458, 0.9971, 0.3328], ["Si", 0.4962, 0.7483, 0.3323], ["Si", 0.7437, 0.4959, 0.3297], ["Si", 0.125, 0.125, 0.2892], ["Si", 0.375, 0.375, 0.2892], ["Si", 0.125, 0.625, 0.2892], ["Si", 0.375, 0.875, 0.2892], ["Si", 0.625, 0.125, 0.2892], ["Si", 0.875, 0.375, 0.2892], ["Si", 0.625, 0.625, 0.2892], ["Si", 0.875, 0.875, 0.2892], ["Si", 0.0, 0.0, 0.2478], ["Si", 0.25, 0.25, 0.2478], ["Si", 0.0, 0.5, 0.2478], ["Si", 0.25, 0.75, 0.2478], ["Si", 0.5, 0.0, 0.2478], ["Si", 0.75, 0.25, 0.2478], ["Si", 0.5, 0.5, 0.2478], ["Si", 0.75, 0.75, 0.2478], ["Si", 0.125, 0.375, 0.2065], ["Si", 0.375, 0.125, 0.2065], ["Si", 0.125, 0.875, 0.2065], ["Si", 0.375, 0.625, 0.2065], ["Si", 0.625, 0.375, 0.2065], ["Si", 0.875, 0.125, 0.2065], ["Si", 0.625, 0.875, 0.2065], ["Si", 0.875, 0.625, 0.2065], ["Si", 0.0, 0.25, 0.1652], ["Si", 0.25, 0.0, 0.1652], ["Si", 0.0, 0.75, 0.1652], ["Si", 0.25, 0.5, 0.1652], ["Si", 0.5, 0.25, 0.1652], ["Si", 0.75, 0.0, 0.1652], ["Si", 0.5, 0.75, 0.1652], ["Si", 0.75, 0.5, 0.1652], ["Si", 0.125, 0.125, 0.1239], ["Si", 0.375, 0.375, 0.1239], ["Si", 0.125, 0.625, 0.1239], ["Si", 0.375, 0.875, 0.1239], ["Si", 0.625, 0.125, 0.1239], ["Si", 0.875, 0.375, 0.1239], ["Si", 0.625, 0.625, 0.1239], ["Si", 0.875, 0.875, 0.1239], ["Si", 0.0019, 0.0009, 0.0829], ["Si", 0.2527, 0.2497, 0.0821], ["Si", 0.9992, 0.5063, 0.0815], ["Si", 0.2539, 0.7472, 0.082], ["Si", 0.5074, 0.994, 0.0846], ["Si", 0.7445, 0.2575, 0.0825], ["Si", 0.4963, 0.5035, 0.0806], ["Si", 0.7533, 0.7484, 0.08], ["Si", 0.1323, 0.3838, 0.0424], ["Si", 0.3886, 0.1235, 0.0455], ["Si", 0.133, 0.8816, 0.0424], ["Si", 0.3729, 0.6245, 0.0377], ["Si", 0.6217, 0.3815, 0.0382], ["Si", 0.8619, 0.1176, 0.047], ["Si", 0.6252, 0.8735, 0.0397], ["Si", 0.8819, 0.6316, 0.0355], ["Si", 0.0074, 0.3218, 0.9883], ["Si", 0.285, 0.9862, 0.0044], ["Si", 0.0327, 0.7529, 0.9965], ["Si", 0.1925, 0.5087, 0.9833], ["Si", 0.5207, 0.224, 0.9997], ["Si", 0.734, 0.0228, 0.0002], ["Si", 0.4815, 0.7682, 0.9948], ["Si", 0.7712, 0.4806, 0.9967], ["Sc", 0.1686, 0.7699, 0.9165], ["Sn", 0.0624, 0.9503, 0.7484], ["O", 0.5463, 0.7182, 0.9545], ["O", 0.024, 0.6738, 0.5261], ["O", 0.9369, 0.1836, 0.5562], ["O", 0.5073, 0.5131, 0.8919], ["Sn", 0.5756, 0.7714, 0.7186], ["Sc", 0.7898, 0.9167, 0.7863], ["O", 0.8414, 0.6726, 0.5955], ["Sc", 0.8459, 0.3843, 0.8639], ["Sc", 0.4013, 0.3785, 0.912], ["O", 0.166, 0.8452, 0.7881], ["Sn", 0.8595, 0.3944, 0.6744], ["Sc", 0.9564, 0.818, 0.4843], ["O", 0.9044, 0.8381, 0.7395], ["O", 0.3006, 0.3255, 0.5458], ["O", 0.39, 0.9641, 0.8249], ["O", 0.7322, 0.2138, 0.4561], ["O", 0.1676, 0.3196, 0.7023], ["Sn", 0.5312, 0.9001, 0.8551], ["O", 0.1174, 0.1285, 0.4287], ["O", 0.9683, 0.0456, 0.7023], ["Sn", 0.2179, 0.9211, 0.8414], ["Sn", 0.9906, 0.5092, 0.5041], ["Sc", 0.0095, 0.7011, 0.6146], ["O", 0.0073, 0.3014, 0.8827], ["O", 0.1468, 0.6559, 0.982], ["O", 0.6234, 0.6174, 0.4297], ["Sc", 0.3911, 0.6097, 0.8514], ["O", 0.5454, 0.0316, 0.4546], ["Sn", 0.3161, 0.9756, 0.6949], ["Sn", 0.9639, 0.6737, 0.8558], ["O", 0.1178, 0.3792, 0.4934], ["Sn", 0.9633, 0.0081, 0.5797], ["O", 0.074, 0.8775, 0.6068], ["O", 0.1763, 0.6424, 0.5918], ["O", 0.4551, 0.2468, 0.9555], ["O", 0.0171, 0.1877, 0.9701], ["O", 0.1453, 0.0814, 0.57], ["Sc", 0.7201, 0.6394, 0.8077], ["O", 0.4082, 0.3845, 0.7175], ["Sn", 0.2441, 0.4772, 0.5803], ["O", 0.4228, 0.2859, 0.794], ["O", 0.6618, 0.7809, 0.7711], ["O", 0.675, 0.2105, 0.7744], ["O", 0.4521, 0.4699, 0.4587], ["Sc", 0.0964, 0.1338, 0.9196], ["Sc", 0.6367, 0.6206, 0.9115], ["O", 0.2268, 0.9759, 0.901], ["O", 0.5085, 0.9758, 0.9095], ["Sn", 0.8417, 0.9187, 0.6781], ["O", 0.2415, 0.2451, 0.9057], ["Sc", 0.5876, 0.1941, 0.8306], ["O", 0.9001, 0.321, 0.808], ["O", 0.0651, 0.6186, 0.9052], ["O", 0.3715, 0.8725, 0.9858], ["Sc", 0.1291, 0.2368, 0.5389], ["O", 0.7078, 0.2785, 0.8623], ["O", 0.9592, 0.265, 0.644], ["Sn", 0.7061, 0.0535, 0.4856], ["O", 0.9309, 0.3563, 0.7293], ["O", 0.8061, 0.9751, 0.9621], ["O", 0.1795, 0.3219, 0.7875], ["O", 0.065, 0.8289, 0.8679], ["O", 0.0027, 0.5737, 0.4483], ["Sn", 0.7214, 0.6289, 0.6355], ["O", 0.0806, 0.3827, 0.5761], ["O", 0.4121, 0.8438, 0.7289], ["O", 0.2908, 0.488, 0.9472], ["O", 0.1646, 0.1058, 0.8337], ["Sc", 0.0417, 0.4395, 0.7796], ["O", 0.8645, 0.3618, 0.9935], ["O", 0.2976, 0.8643, 0.5534], ["O", 0.7081, 0.9935, 0.7186], ["Sc", 0.9866, 0.1515, 0.8337], ["O", 0.2996, 0.7508, 0.8723], ["Sn", 0.309, 0.4099, 0.4893], ["O", 0.8548, 0.4297, 0.5317], ["O", 0.6883, 0.7929, 0.6707], ["O", 0.1948, 0.0899, 0.7321], ["Sc", 0.284, 0.2641, 0.836], ["O", 0.7981, 0.7624, 0.4584], ["Sn", 0.1719, 0.4939, 0.6831], ["Sn", 0.0817, 0.1724, 0.6794], ["Sc", 0.3061, 0.2521, 0.7437], ["Sc", 0.2078, 0.7309, 0.5311], ["O", 0.3664, 0.6096, 0.7904], ["Sc", 0.4463, 0.514, 0.6729], ["Sn", 0.8985, 0.3426, 0.5827], ["O", 0.9458, 0.0275, 0.7908], ["O", 0.2121, 0.0796, 0.6511], ["Sn", 0.6172, 0.154, 0.7198], ["O", 0.3015, 0.6171, 0.6944], ["O", 0.9399, 0.7656, 0.6677], ["O", 0.9561, 0.0572, 0.8872], ["O", 0.0177, 0.8318, 0.9542], ["O", 0.3012, 0.2588, 0.4562], ["O", 0.855, 0.5539, 0.771], ["O", 0.7977, 0.5738, 0.8662], ["Sc", 0.931, 0.6546, 0.7182], ["O", 0.7863, 0.5607, 0.6895], ["O", 0.4432, 0.213, 0.872], ["Sn", 0.246, 0.9526, 0.6017], ["O", 0.1756, 0.8534, 0.71], ["O", 0.0734, 0.4307, 0.9595], ["O", 0.5369, 0.5941, 0.7211], ["O", 0.2933, 0.5606, 0.5253], ["O", 0.553, 0.5791, 0.631], ["O", 0.8493, 0.7738, 0.821], ["Sn", 0.8693, 0.9023, 0.9097], ["Sn", 0.7729, 0.373, 0.7643], ["O", 0.7792, 0.42, 0.62], ["O", 0.7302, 0.524, 0.9523], ["O", 0.6366, 0.4689, 0.7933], ["O", 0.3613, 0.8868, 0.4329], ["O", 0.2953, 0.4407, 0.6369], ["O", 0.8761, 0.382, 0.4264], ["O", 0.2517, 0.0759, 0.9666], ["O", 0.8432, 0.0116, 0.6258], ["O", 0.0099, 0.5317, 0.6595], ["O", 0.1615, 0.7966, 0.4709], ["O", 0.0421, 0.5194, 0.8352], ["O", 0.3761, 0.911, 0.6421], ["O", 0.658, 0.0046, 0.8274], ["O", 0.1007, 0.5804, 0.7383], ["Sc", 0.1254, 0.4446, 0.8932], ["O", 0.4378, 0.1167, 0.7162], ["Sn", 0.3726, 0.0975, 0.9169], ["O", 0.2906, 0.4433, 0.8629], ["Sc", 0.4702, 0.4739, 0.7663], ["O", 0.9412, 0.9742, 0.4506], ["O", 0.573, 0.7206, 0.8548], ["O", 0.9254, 0.913, 0.5322], ["Sc", 0.2623, 0.7176, 0.7459], ["O", 0.7003, 0.3155, 0.7034], ["O", 0.6289, 0.1244, 0.9899], ["O", 0.2798, 0.6697, 0.4121]]}, "structure_after_r2scan": {"lattice_angstrom": [[10.88, 0.0, 0.0], [0.0, 10.88, 0.0], [0.0, 0.0, 32.922]], "sites_fractional": [["Si", 0.0106, 0.03, 0.4102], ["Si", 0.2289, 0.2213, 0.4135], ["Si", 0.9693, 0.4849, 0.408], ["Si", 0.2363, 0.8053, 0.4275], ["Si", 0.4753, 0.9754, 0.416], ["Si", 0.7746, 0.27, 0.4132], ["Si", 0.5171, 0.5142, 0.4162], ["Si", 0.7286, 0.7184, 0.4169], ["Si", 0.1259, 0.3743, 0.3733], ["Si", 0.3742, 0.1189, 0.3722], ["Si", 0.1196, 0.8833, 0.3727], ["Si", 0.3733, 0.615, 0.3751], ["Si", 0.6228, 0.3718, 0.3746], ["Si", 0.8714, 0.1318, 0.3692], ["Si", 0.6207, 0.8674, 0.375], ["Si", 0.8637, 0.6259, 0.3682], ["Si", 0.0019, 0.2525, 0.3298], ["Si", 0.2491, 0.9984, 0.3302], ["Si", 0.9998, 0.7512, 0.3314], ["Si", 0.2496, 0.4977, 0.3311], ["Si", 0.4988, 0.2484, 0.332], ["Si", 0.7454, 0.996, 0.3321], ["Si", 0.4957, 0.7469, 0.3322], ["Si", 0.7428, 0.4945, 0.3298], ["Si", 0.125, 0.125, 0.2892], ["Si", 0.375, 0.375, 0.2892], ["Si", 0.125, 0.625, 0.2892], ["Si", 0.375, 0.875, 0.2892], ["Si", 0.625, 0.125, 0.2892], ["Si", 0.875, 0.375, 0.2892], ["Si", 0.625, 0.625, 0.2892], ["Si", 0.875, 0.875, 0.2892], ["Si", 0.0, 0.0, 0.2478], ["Si", 0.25, 0.25, 0.2478], ["Si", 0.0, 0.5, 0.2478], ["Si", 0.25, 0.75, 0.2478], ["Si", 0.5, 0.0, 0.2478], ["Si", 0.75, 0.25, 0.2478], ["Si", 0.5, 0.5, 0.2478], ["Si", 0.75, 0.75, 0.2478], ["Si", 0.125, 0.375, 0.2065], ["Si", 0.375, 0.125, 0.2065], ["Si", 0.125, 0.875, 0.2065], ["Si", 0.375, 0.625, 0.2065], ["Si", 0.625, 0.375, 0.2065], ["Si", 0.875, 0.125, 0.2065], ["Si", 0.625, 0.875, 0.2065], ["Si", 0.875, 0.625, 0.2065], ["Si", 0.0, 0.25, 0.1652], ["Si", 0.25, 0.0, 0.1652], ["Si", 0.0, 0.75, 0.1652], ["Si", 0.25, 0.5, 0.1652], ["Si", 0.5, 0.25, 0.1652], ["Si", 0.75, 0.0, 0.1652], ["Si", 0.5, 0.75, 0.1652], ["Si", 0.75, 0.5, 0.1652], ["Si", 0.125, 0.125, 0.1239], ["Si", 0.375, 0.375, 0.1239], ["Si", 0.125, 0.625, 0.1239], ["Si", 0.375, 0.875, 0.1239], ["Si", 0.625, 0.125, 0.1239], ["Si", 0.875, 0.375, 0.1239], ["Si", 0.625, 0.625, 0.1239], ["Si", 0.875, 0.875, 0.1239], ["Si", 0.0032, 0.9989, 0.0824], ["Si", 0.2531, 0.249, 0.0818], ["Si", 0.0001, 0.5046, 0.0811], ["Si", 0.2516, 0.7497, 0.0824], ["Si", 0.5055, 0.995, 0.0845], ["Si", 0.7436, 0.257, 0.0821], ["Si", 0.4993, 0.4992, 0.0811], ["Si", 0.7534, 0.7466, 0.08], ["Si", 0.1319, 0.3813, 0.0416], ["Si", 0.3846, 0.12, 0.0444], ["Si", 0.1295, 0.8773, 0.0409], ["Si", 0.386, 0.6357, 0.0416], ["Si", 0.6171, 0.3752, 0.037], ["Si", 0.855, 0.1089, 0.0476], ["Si", 0.6219, 0.8704, 0.0407], ["Si", 0.8784, 0.6259, 0.0351], ["Si", 0.0022, 0.3122, 0.9888], ["Si", 0.2817, 0.9817, 0.0035], ["Si", 0.0303, 0.7419, 0.9968], ["Si", 0.179, 0.494, 0.9805], ["Si", 0.5171, 0.2158, 0.9983], ["Si", 0.7292, 0.017, 0.9998], ["Si", 0.4815, 0.7684, 0.9935], ["Si", 0.7676, 0.4741, 0.9969], ["Sc", 0.1639, 0.7554, 0.9154], ["Sn", 0.0492, 0.9332, 0.7495], ["O", 0.5442, 0.713, 0.954], ["O", 0.0216, 0.6735, 0.5238], ["O", 0.935, 0.1788, 0.5567], ["O", 0.5022, 0.4995, 0.892], ["Sn", 0.58, 0.774, 0.7184], ["Sc", 0.777, 0.8941, 0.7855], ["O", 0.8421, 0.6662, 0.5952], ["Sc", 0.8353, 0.3656, 0.8612], ["Sc", 0.3936, 0.3669, 0.9112], ["O", 0.1635, 0.8338, 0.7884], ["Sn", 0.8535, 0.3905, 0.6757], ["Sc", 0.9561, 0.8179, 0.4833], ["O", 0.907, 0.8099, 0.7441], ["O", 0.3031, 0.3211, 0.5449], ["O", 0.382, 0.9546, 0.8265], ["O", 0.7334, 0.2081, 0.4548], ["O", 0.1733, 0.3052, 0.6984], ["Sn", 0.5228, 0.8872, 0.8561], ["O", 0.1182, 0.1267, 0.4261], ["O", 0.9442, 0.0274, 0.7039], ["Sn", 0.2089, 0.9102, 0.8413], ["Sn", 0.9904, 0.5073, 0.5039], ["Sc", 0.0064, 0.6915, 0.6166], ["O", 0.9941, 0.2814, 0.8824], ["O", 0.1425, 0.6426, 0.9822], ["O", 0.6226, 0.6161, 0.428], ["Sc", 0.3872, 0.5978, 0.8511], ["O", 0.5492, 0.0286, 0.4539], ["Sn", 0.2998, 0.9706, 0.6963], ["Sn", 0.9545, 0.6559, 0.8571], ["O", 0.1185, 0.3783, 0.4939], ["Sn", 0.9568, 0.0021, 0.5792], ["O", 0.0666, 0.866, 0.6026], ["O", 0.1698, 0.633, 0.5899], ["O", 0.4491, 0.2366, 0.9544], ["O", 0.0105, 0.1763, 0.9718], ["O", 0.1424, 0.0757, 0.5694], ["Sc", 0.7215, 0.6132, 0.8053], ["O", 0.4016, 0.3808, 0.7167], ["Sn", 0.2451, 0.4711, 0.5803], ["O", 0.4176, 0.2738, 0.7934], ["O", 0.6527, 0.7519, 0.7734], ["O", 0.6614, 0.1844, 0.7675], ["O", 0.4513, 0.4675, 0.4578], ["Sc", 0.0869, 0.1225, 0.9198], ["Sc", 0.6323, 0.6098, 0.9105], ["O", 0.2182, 0.9648, 0.9008], ["O", 0.4987, 0.9651, 0.91], ["Sn", 0.8259, 0.9047, 0.6759], ["O", 0.23, 0.2369, 0.9045], ["Sc", 0.5755, 0.1765, 0.8242], ["O", 0.8954, 0.2959, 0.806], ["O", 0.0629, 0.6021, 0.9044], ["O", 0.3699, 0.8692, 0.9848], ["Sc", 0.1299, 0.2311, 0.5395], ["O", 0.7015, 0.2558, 0.856], ["O", 0.9492, 0.2569, 0.6446], ["Sn", 0.7021, 0.0567, 0.4886], ["O", 0.9392, 0.32, 0.7263], ["O", 0.8025, 0.9624, 0.963], ["O", 0.1757, 0.3121, 0.7868], ["O", 0.0574, 0.8116, 0.8677], ["O", 0.0034, 0.5675, 0.4476], ["Sn", 0.7167, 0.6167, 0.6329], ["O", 0.0858, 0.3711, 0.5781], ["O", 0.4089, 0.8331, 0.727], ["O", 0.287, 0.4772, 0.948], ["O", 0.1524, 0.0935, 0.834], ["Sc", 0.0333, 0.4222, 0.7784], ["O", 0.8601, 0.3537, 0.9942], ["O", 0.2924, 0.8602, 0.5555], ["O", 0.6949, 0.938, 0.7226], ["Sc", 0.9725, 0.1307, 0.8344], ["O", 0.2937, 0.7388, 0.8717], ["Sn", 0.3089, 0.4074, 0.4892], ["O", 0.8628, 0.4241, 0.5336], ["O", 0.6769, 0.7792, 0.6649], ["O", 0.1641, 0.0838, 0.735], ["Sc", 0.2767, 0.2527, 0.8344], ["O", 0.7985, 0.7602, 0.457], ["Sn", 0.1733, 0.4814, 0.6838], ["Sn", 0.057, 0.166, 0.6867], ["Sc", 0.3023, 0.2423, 0.7425], ["Sc", 0.2056, 0.7271, 0.5322], ["O", 0.3679, 0.5979, 0.7901], ["Sc", 0.4458, 0.5103, 0.6724], ["Sn", 0.9035, 0.3356, 0.5853], ["O", 0.9321, 0.0066, 0.7923], ["O", 0.1785, 0.0637, 0.6542], ["Sn", 0.6063, 0.1351, 0.707], ["O", 0.2963, 0.6117, 0.6934], ["O", 0.9392, 0.7626, 0.6687], ["O", 0.9481, 0.0378, 0.8893], ["O", 0.0142, 0.8177, 0.9538], ["O", 0.3005, 0.2583, 0.4549], ["O", 0.855, 0.5241, 0.768], ["O", 0.7878, 0.5541, 0.8665], ["Sc", 0.9333, 0.6438, 0.7181], ["O", 0.7905, 0.5627, 0.687], ["O", 0.4341, 0.2004, 0.8708], ["Sn", 0.2345, 0.9492, 0.6034], ["O", 0.1695, 0.8429, 0.7114], ["O", 0.0632, 0.4169, 0.9571], ["O", 0.5335, 0.594, 0.7194], ["O", 0.2927, 0.5567, 0.525], ["O", 0.5508, 0.5608, 0.6274], ["O", 0.8421, 0.7501, 0.8215], ["Sn", 0.8654, 0.8836, 0.9117], ["Sn", 0.767, 0.3407, 0.7626], ["O", 0.7799, 0.4168, 0.6196], ["O", 0.7277, 0.5164, 0.9523], ["O", 0.6364, 0.4464, 0.7927], ["O", 0.362, 0.8873, 0.4315], ["O", 0.2969, 0.4383, 0.6362], ["O", 0.8758, 0.3779, 0.4245], ["O", 0.2471, 0.0704, 0.9655], ["O", 0.8339, 0.9968, 0.6236], ["O", 0.0125, 0.5227, 0.6593], ["O", 0.1634, 0.7958, 0.4702], ["O", 0.0239, 0.4961, 0.8362], ["O", 0.3649, 0.9141, 0.643], ["O", 0.6478, 0.9853, 0.8263], ["O", 0.0994, 0.5605, 0.7383], ["Sc", 0.1148, 0.4247, 0.8909], ["O", 0.4107, 0.103, 0.7189], ["Sn", 0.3646, 0.0874, 0.9155], ["O", 0.2828, 0.432, 0.8623], ["Sc", 0.4732, 0.4658, 0.7641], ["O", 0.9431, 0.9692, 0.448], ["O", 0.5618, 0.709, 0.8571], ["O", 0.9181, 0.9172, 0.5296], ["Sc", 0.2695, 0.7102, 0.7458], ["O", 0.6995, 0.3341, 0.7052], ["O", 0.6279, 0.1199, 0.9874], ["O", 0.2813, 0.6699, 0.4111]]}, "definitions": "The barrier for holes is the channel's valence edge less the insulator's, and that for electrons is the insulator's conduction edge less the channel's. By our own rule, the glass's valence edge passes over one filled level for every 20 anions, which in oxides usually puts it 0.2 to 0.7 eV under the highest, and with nitrogen can put it further. Its conduction edge passes over up to as many empty levels that are spread over fewer than ten atoms.", "notes_on_the_results": {"why_null": "Most of this design's stacks have no gap, so charge can cross their interfaces and pin the line-up. The mean barriers are left null, as are those of each stack with no gap."}, "run_times": ["r²SCAN and HSE06 on the channel's crystal in our DFT code (8 atoms): 26 s on 16 vCPUs (Intel Xeon).", "melt, quench and vibrations of the glass with PET-MAD, 6 runs (110 atoms): 2,367 to 4,949 s each on 4 vCPUs (AMD EPYC).", "r²SCAN relaxation of the glass in our DFT code, 6 runs (110 atoms): 185 to 1,303 s each on 16 vCPUs (AMD EPYC, Intel Xeon).", "levels of the glass in our DFT code, once with HSE06 and twice with dielectric-dependent PBE0, 6 runs (110 atoms): 324 to 819 s each on 16 vCPUs (AMD EPYC, Intel Xeon).", "melt and quench of the insulator on the channel with PET-MAD, 10 runs (225 atoms): 967 to 1,393 s each on 16 vCPUs (AMD EPYC).", "r²SCAN relaxation of the stack in our DFT code, 10 runs (225 atoms): 146 to 430 s each on 16 vCPUs (AMD EPYC, Intel Xeon)."]}